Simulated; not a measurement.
{"formula": "Si", "space_group": "P6_3/mmc", "property": "Raman spectrum", "method": {"name": "harmonic modes at Γ, from force constants, Born charges and Raman tensors by perturbation theory in r²SCAN, with Placzek's formula for a powder's areas at 532 nm and 300 K, off resonance", "program": "The DFT code, with our own scripts for the modes, their symmetries and their areas", "known_error": "In our tests on 40 insulators, half of 110 measured Raman lines were met within 1.4%, and nine in ten within 7%; the line of largest area was the one that is measured strongest in 8 of 10 crystals (whose spectra we took from memory), and no efficiency was set against a measured one."}, "notes": ["Strongest means of largest area. Widths aren't calculated, and a narrow line may stand taller.", "Only a few kinds of bond are examined in naming a mode's motion, so it may also stretch others."], "caution": "Some of these results are doubtful; see the notes after them.", "values": {"lines_allowed_by_symmetry": 3, "strongest_line_cm-1": 513, "strongest_line_percent_of_area": 63, "strongest_line_efficiency_1e-9_per_cm_per_sr": 1900, "total_efficiency_1e-9_per_cm_per_sr": 3000, "lines": [{"frequency_cm-1": 494, "symmetry": "E2g", "area_percent_of_strongest": 34, "kinetic_energy_and_motion": "stretches Si–Si"}, {"frequency_cm-1": 513, "symmetry": "E1g", "area_percent_of_strongest": 23, "kinetic_energy_and_motion": "stretches Si–Si"}, {"frequency_cm-1": 513, "symmetry": "A1g", "area_percent_of_strongest": 100, "kinetic_energy_and_motion": "stretches Si–Si"}], "optical_modes_by_where_symmetry_allows_them": {"Raman": "A1g + E1g + E2g", "neither Raman nor infrared": "B1g + B2u + E2u"}, "mean_electronic_permittivity": 11.72}, "measured": ["Measured on Si (phase not stated): electronic permittivity 12 (n-type, from image-force lowering at Au contacts; same value as infrared optical (3-15 um), Schottky barrier photoelectric threshold).", "Measured on Si (phase not stated): electronic permittivity 12 (below interband, above phonon frequencies).", "Measured on Si (Fd-3m): electronic permittivity 11.7 (from n squared)."], "structure": {"cell": {"a": 3.833, "c": 6.341}, "sites": [["Si", "4f", "1/3", "2/3", 0.0631]], "relaxed_in": "r²SCAN", "starting_structure": "a calculated one from the Materials Project"}, "ground_state": {"method": "r²SCAN", "program": "dft", "energy_above_hull_meV_per_atom": 13, "magnetic_order": "none"}, "notes_on_the_results": {"notes": ["A spectrum might not resolve the strongest and the line at 512.9 cm⁻¹. As one line, they would have an efficiency of 2357 × 10⁻⁹ per cm and steradian, but only vibrations that symmetry makes equal count as one line here.", "In the vibration at 513 cm⁻¹, with the largest move of an atom taken as 0.1 Å, the first-order changes of length include −0.07 to +0.20 Å for Si–Si (2.35 to 2.37 Å long).", "With a least direct gap of only 1.36 eV in r²SCAN, the Raman strengths are rough, and in our test a gap of 1.2 eV gave ZnO the wrong strongest line. They grow fast as a gap narrows, so any error in the gap shows in them, and a laser of 2.33 eV that is near the real gap, or above it, gives other strengths, by resonance.", "A separate calculation of its harmonic spectrum, by frozen waves, found no imaginary mode at its own wavevectors.", "The remaining notes are on the crystal's structure and ground state.", "Another structure of this formula, a measured one (COD 4104917) in space group Fd-3m, lies 13 meV per atom below the crystal.", "At its size, the gap in r²SCAN is typically 20 to 40% too narrow, by our tests, and can be under half the real one."]}, "run_times": {"this_property": ["r²SCAN DFPT Γ-point phonons, permittivity and Born charges with their ground state (4 atoms, 320 k-points, 1,568-point k-mesh for the density and further k-points of its own for the field's response): 2.9 min on 4 vCPUs (Intel Xeon).", "r²SCAN DFPT Raman tensors and χ⁽²⁾ with their ground state (4 atoms, 144 k-points, 2,560-point k-mesh for the density and further k-points of its own for the field's response): 53 s on 16 vCPUs (AMD EPYC).", "Together these used 26 vCPU-minutes."]}}